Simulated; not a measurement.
{"material": "amorphous SiO₂/largely crystalline HfO₂ with an oxide layer of 50% Nd and 50% P", "family": "dipole layers between amorphous silica and largely crystalline hafnia", "design": {"dopant": "Nd", "codopant": "P", "share": 50}, "added_cations_1e14_per_cm2": {"Nd": 3.63, "P": 3.63}, "method": "Learned potentials made this structure. NEP89 quenched the two films, and PET-MAD relaxed them, and then, with every mass set to 25 u, melted the middle of the stack at 5000 K, held it at 3200 K for 4.5 ps, cooled it to 1400 K in 9 ps and then to 100 K, and relaxed it. r²SCAN in our DFT code at 500 eV (PAW, Γ point, dipole correction) then relaxed it for up to 12 steps, towards 0.12 eV/Å. Atoms tagged 0 stayed where the potentials put them, and those tagged 2 moved as one body. The undoped stacks' and crystalline oxides' values were calculated beforehand in our DFT code, with the same PAW files. A threshold shift is the vacuum step of a blank, which is the same stack with a layer of HfO₂, less this stack's. The learned potential is poor for open 4f shells, so it melted La in place of Nd, and only the DFT relaxation tells the two apart. There Nd is trivalent, with its 4f electrons held in the core, so their levels are left out of the gap. In trials with P alone, no chain of bonds joined the silica to the hafnia in 3 of 16 cells. The shift of such a cell is that of two separate faces with the oxide between them, and not of a bonded gate stack.", "check_against_measurements": "This method missed its check: for six elements, differences between mean shifts were 0.32 V off, where 0.25 was allowed and predicting no change gives 0.44. That supports a large change's direction, and not its size. The other quantities are unchecked. No measured shift was compared for Nd. No measured shift was compared for P.", "limits": "There is no silicon channel, gate metal or fixed charge, and the layer was put at the interface by hand. The potentials have no explicit long-range electrostatics. PET-MAD's energies favour large dipoles more than r²SCAN's do, so it probably exaggerates differences between layers. The slab's free faces can set its gap. The melt's height is fixed by an assumed volume for each oxide, which the added thickness mostly repeats.", "note": "This is one small glass. Its step scatters from glass to glass by 0.6 to 1.2 V, depending on the layer, so only the mean of many is a prediction. A state's shares are as our DFT code divides it among the atoms, and another division would give other shares.", "caution": "Some of these results are doubtful; see the notes after them.", "zero_of_the_shifts": "The blank only adds HfO₂ to HfO₂, which should shift nothing, yet its vacuum step lies 0.26 ± 0.05 V from that of the stack with no layer, for an unknown cause. So the zero of these shifts is unsure by about that much, and those from the blank were mostly more negative than the measured ones.", "threshold_shift_of_all_cells_V": {"mean": -0.519, "standard_error": 0.081, "cells": 128, "mean_from_the_stack_with_no_layer": -0.254}, "r2SCAN": {"vacuum_step_hafnia_less_silica_eV": -0.433, "slab_gap_eV": 4.025, "highest_filled_state_shares": {"Si": 0.0, "O": 0.95, "Hf": 0.05, "Nd": 0.0, "P": 0.0}, "lowest_empty_state_shares": {"Si": 0.0, "O": 0.39, "Hf": 0.61, "Nd": 0.0, "P": 0.0}, "threshold_shift_V": -0.963, "largest_force_left_eV_per_angstrom": 2.37, "dopants": {"Nd": {"effective_coordination_number": 5.28, "oxygen_bond_angstrom": 2.369, "share_of_its_oxygens_on_Si": 0.4, "share_of_its_oxygens_on_Hf": 0.5}, "P": {"effective_coordination_number": 3.91, "oxygen_bond_angstrom": 1.539, "share_of_its_oxygens_on_Si": 0.2, "share_of_its_oxygens_on_Hf": 0.47}}, "Si_O_Si_bridges": 43, "oxygens_on_one_Si": 10, "O_O_bonds": 0}, "structure_from_the_learned_potentials": {"cell_angstrom": [10.5, 10.5, 30.0], "elements": "Si O O Si O O O O O O O O O O Si O O O O Si O Si O Si O O O Si O O Si O Si Si O O O O O Si O O Si Si Si Si Si O O O O O O Si Si O O O Si Si Si Si O O O O O O Si Si O O O O Hf O O Hf Hf O O Hf O O O O O Hf Hf O O Hf Hf O O Hf O O O O O Hf O O O Hf Hf Hf O O Hf O O O Hf O O O O O O O O Hf O Hf Hf Hf Hf O O O O O O O O Hf Hf Hf Hf O O O O O O O O O Nd Nd Nd Nd O O P P O P O O O O O P O O", "tags": "100111110011010010000000101011011001100100010100000110010011110011111001221221222221111112221121211121212221121212221122112211212111221212221111111111111111111111111111", "positions_angstrom": [[5.056, 5.242, 10.047], [6.033, 1.217, 6.499], [3.886, 8.082, 8.815], [10.027, 5.146, 11.586], [8.444, 5.347, 11.222], [1.381, 7.984, 14.142], [0.054, 0.132, 9.698], [3.69, 4.623, 10.583], [4.447, 2.524, 8.225], [1.002, 2.716, 5.462], [3.705, 3.395, 14.926], [7.349, 4.495, 13.902], [8.086, 0.843, 8.184], [1.861, 10.102, 11.488], [3.244, 1.565, 8.755], [6.092, 9.52, 8.031], [9.887, 4.011, 12.82], [9.304, 9.105, 8.233], [6.905, 5.936, 6.227], [1.547, 9.244, 6.066], [5.449, 5.414, 8.478], [9.769, 4.477, 8.694], [0.288, 3.91, 7.594], [2.596, 6.413, 6.189], [4.732, 8.669, 12.752], [10.462, 9.365, 5.786], [7.832, 2.845, 11.86], [6.982, 0.121, 7.201], [5.438, 6.214, 13.489], [0.495, 6.256, 12.238], [2.14, 1.703, 6.077], [6.198, 4.181, 10.496], [4.689, 7.089, 12.349], [4.805, 9.402, 9.002], [7.857, 9.764, 6.133], [8.644, 3.452, 9.38], [10.079, 8.694, 11.398], [8.753, 5.523, 8.004], [1.642, 5.239, 5.591], [2.567, 1.033, 11.677], [5.622, 3.816, 6.326], [9.032, 7.354, 6.17], [8.516, 5.862, 6.44], [8.38, 3.4, 13.293], [4.952, 2.414, 6.675], [0.759, 9.41, 10.553], [9.152, 8.893, 6.598], [4.192, 6.049, 6.169], [2.104, 0.169, 5.525], [2.278, 7.878, 5.484], [9.487, 4.816, 5.579], [2.769, 1.831, 10.269], [1.453, 8.094, 9.916], [5.515, 5.344, 6.842], [2.284, 7.912, 8.566], [5.342, 9.686, 10.503], [2.138, 6.531, 7.744], [2.01, 1.713, 7.713], [9.002, 10.384, 9.19], [1.645, 6.656, 13.34], [6.628, 5.786, 14.573], [7.754, 3.935, 10.662], [3.814, 0.082, 8.593], [1.738, 9.137, 7.669], [0.138, 4.871, 10.065], [8.502, 2.207, 14.35], [3.103, 6.644, 12.521], [4.044, 0.704, 12.256], [5.238, 10.099, 12.066], [0.465, 4.179, 6.004], [3.65, 2.209, 5.727], [5.242, 6.677, 10.887], [7.279, 10.038, 24.472], [2.031, 3.027, 24.489], [7.529, 8.2, 20.395], [2.031, 10.032, 24.477], [4.474, 6.524, 24.538], [10.301, 6.875, 18.421], [5.904, 3.027, 22.998], [9.718, 3.031, 24.535], [7.278, 3.035, 24.465], [0.658, 10.033, 23.005], [9.72, 6.534, 24.529], [7.674, 6.87, 15.014], [9.55, 0.151, 12.829], [6.771, 8.68, 18.569], [1.323, 8.235, 18.59], [1.421, 10.113, 17.77], [5.123, 5.035, 20.206], [2.031, 6.534, 24.488], [4.475, 3.022, 24.533], [0.66, 3.034, 23.014], [1.732, 4.728, 20.296], [6.061, 10.044, 20.816], [10.044, 4.782, 22.72], [5.06, 9.77, 18.842], [2.067, 8.28, 22.526], [0.969, 9.956, 20.782], [6.111, 6.604, 20.86], [3.885, 8.712, 19.968], [7.315, 8.282, 22.52], [6.915, 0.61, 14.77], [10.042, 8.283, 22.714], [0.853, 6.551, 20.766], [2.07, 4.785, 22.532], [8.573, 8.282, 24.102], [3.323, 1.275, 24.111], [6.879, 1.428, 20.345], [4.394, 1.22, 19.435], [7.317, 4.79, 22.516], [2.122, 8.219, 20.494], [4.474, 10.025, 24.536], [8.802, 6.903, 19.677], [9.72, 10.032, 24.528], [8.57, 1.282, 24.099], [7.314, 1.283, 22.514], [8.649, 9.936, 20.083], [0.967, 5.085, 18.468], [10.043, 1.286, 22.715], [4.787, 1.276, 22.714], [3.443, 9.908, 17.558], [3.369, 5.916, 20.369], [4.792, 4.778, 22.723], [3.323, 8.274, 24.111], [5.901, 3.166, 20.796], [1.418, 4.884, 16.321], [8.57, 4.782, 24.103], [8.353, 10.081, 17.964], [5.905, 10.028, 23.003], [0.752, 2.986, 20.832], [1.023, 10.018, 15.914], [10.493, 6.28, 16.424], [2.067, 1.287, 22.526], [4.791, 8.276, 22.72], [8.669, 2.149, 20.162], [7.28, 6.534, 24.482], [1.998, 1.49, 18.693], [0.661, 6.533, 23.011], [5.91, 6.528, 23.008], [3.326, 4.776, 24.116], [10.359, 1.215, 20.237], [5.684, 5.29, 15.85], [3.348, 5.305, 16.853], [0.779, 3.119, 15.99], [6.721, 0.764, 18.426], [8.075, 8.62, 12.823], [3.338, 3.481, 19.479], [8.226, 10.107, 10.638], [10.169, 0.6, 18.298], [5.398, 5.4, 18.271], [9.493, 8.186, 15.088], [3.216, 3.998, 12.719], [3.64, 9.066, 15.338], [0.318, 1.442, 14.615], [8.439, 10.403, 15.895], [1.827, 5.331, 14.28], [4.126, 2.166, 15.7], [3.392, 2.127, 18.756], [5.641, 1.994, 15.575], [4.755, 5.904, 16.956], [9.418, 8.442, 17.449], [3.863, 2.477, 17.278], [1.852, 2.046, 12.691], [6.452, 0.275, 12.839], [4.658, 7.403, 16.83], [8.896, 9.56, 12.007], [3.284, 0.983, 15.287], [5.701, 9.768, 15.416]]}, "structure_after_r2SCAN": {"cell_angstrom": [10.5, 10.5, 30.0], "elements": "Si O O Si O O O O O O O O O O Si O O O O Si O Si O Si O O O Si O O Si O Si Si O O O O O Si O O Si Si Si Si Si O O O O O O Si Si O O O Si Si Si Si O O O O O O Si Si O O O O Hf O O Hf Hf O O Hf O O O O O Hf Hf O O Hf Hf O O Hf O O O O O Hf O O O Hf Hf Hf O O Hf O O O Hf O O O O O O O O Hf O Hf Hf Hf Hf O O O O O O O O Hf Hf Hf Hf O O O O O O O O O Nd Nd Nd Nd O O P P O P O O O O O P O O", "tags": "100111110011010010000000101011011001100100010100000110010011110011111001221221222221111112221121211121212221121212221122112211212111221212221111111111111111111111111111", "positions_angstrom": [[5.126, 5.217, 10.043], [6.033, 1.217, 6.499], [3.886, 8.082, 8.815], [10.148, 5.182, 11.506], [8.552, 5.361, 11.191], [1.614, 8.06, 13.916], [0.12, 0.091, 9.611], [3.769, 4.586, 10.555], [4.447, 2.524, 8.225], [1.002, 2.716, 5.462], [4.252, 3.494, 14.376], [7.743, 4.514, 13.821], [8.086, 0.843, 8.184], [2.015, 9.964, 11.292], [3.244, 1.565, 8.755], [6.092, 9.52, 8.031], [10.122, 3.993, 12.666], [9.304, 9.105, 8.233], [6.905, 5.936, 6.227], [1.547, 9.244, 6.066], [5.449, 5.414, 8.478], [9.769, 4.477, 8.694], [0.288, 3.91, 7.594], [2.596, 6.413, 6.189], [4.866, 8.65, 12.719], [10.462, 9.365, 5.786], [7.973, 2.83, 11.839], [6.982, 0.121, 7.201], [5.843, 6.292, 13.271], [0.629, 6.327, 12.098], [2.14, 1.703, 6.077], [6.293, 4.185, 10.482], [4.885, 7.064, 12.26], [4.805, 9.402, 9.002], [7.857, 9.764, 6.133], [8.695, 3.433, 9.377], [10.082, 8.819, 11.492], [8.753, 5.523, 8.004], [1.642, 5.239, 5.591], [2.562, 0.949, 11.599], [5.622, 3.816, 6.326], [9.032, 7.354, 6.17], [8.516, 5.862, 6.44], [8.655, 3.345, 13.222], [4.952, 2.414, 6.675], [0.768, 9.357, 10.49], [9.152, 8.893, 6.598], [4.192, 6.049, 6.169], [2.104, 0.169, 5.525], [2.278, 7.878, 5.484], [9.487, 4.816, 5.579], [2.726, 1.863, 10.252], [1.333, 7.975, 9.856], [5.515, 5.344, 6.842], [2.284, 7.912, 8.566], [5.439, 9.656, 10.464], [2.138, 6.531, 7.744], [2.01, 1.713, 7.713], [9.044, 10.419, 9.166], [1.843, 6.706, 13.142], [7.028, 5.864, 14.33], [7.838, 3.941, 10.676], [3.814, 0.082, 8.593], [1.738, 9.137, 7.669], [0.21, 4.905, 9.984], [8.775, 2.13, 14.261], [3.314, 6.615, 12.404], [4.054, 0.651, 12.102], [5.264, 10.099, 12.004], [0.465, 4.179, 6.004], [3.65, 2.209, 5.727], [5.35, 6.695, 10.764], [7.841, 10.074, 23.943], [2.593, 3.063, 23.96], [7.962, 8.306, 19.895], [2.593, 10.068, 23.948], [5.036, 6.56, 24.009], [10.94, 6.892, 18.309], [6.465, 3.064, 22.469], [10.28, 3.067, 24.006], [7.84, 3.071, 23.936], [1.22, 10.069, 22.476], [10.282, 6.571, 24.0], [8.094, 6.981, 14.651], [10.069, 0.676, 12.353], [7.475, 8.759, 17.977], [2.218, 7.973, 18.216], [1.806, 9.973, 17.688], [5.659, 5.08, 19.771], [2.592, 6.571, 23.959], [5.036, 3.058, 24.004], [1.222, 3.07, 22.485], [2.288, 4.703, 19.877], [6.655, 10.103, 20.271], [10.605, 4.818, 22.191], [5.706, 9.901, 17.908], [2.629, 8.316, 21.997], [1.591, 9.991, 20.006], [6.652, 6.64, 20.365], [4.767, 8.708, 19.237], [7.877, 8.318, 21.992], [7.298, 0.444, 14.66], [10.604, 8.32, 22.185], [1.391, 6.539, 20.263], [2.632, 4.821, 22.004], [9.135, 8.319, 23.574], [3.885, 1.311, 23.582], [7.396, 1.484, 19.843], [5.044, 1.307, 18.757], [7.879, 4.826, 21.988], [3.172, 7.974, 19.971], [5.036, 10.061, 24.007], [9.296, 7.001, 19.324], [10.282, 10.069, 24.0], [9.132, 1.318, 23.571], [7.876, 1.319, 21.985], [9.228, 10.024, 19.699], [1.422, 4.996, 18.14], [10.604, 1.322, 22.187], [5.349, 1.312, 22.185], [3.774, 9.973, 17.194], [3.898, 6.072, 19.989], [5.354, 4.815, 22.194], [3.884, 8.31, 23.582], [6.433, 3.231, 20.292], [1.712, 4.88, 16.091], [9.132, 4.818, 23.574], [9.002, 10.198, 17.649], [6.466, 10.064, 22.474], [1.292, 3.041, 20.372], [1.623, 10.023, 15.702], [10.805, 6.31, 16.289], [2.629, 1.323, 21.997], [5.352, 8.312, 22.191], [9.189, 2.209, 19.701], [7.842, 6.57, 23.953], [2.553, 1.547, 18.286], [1.223, 6.569, 22.482], [6.471, 6.565, 22.479], [3.888, 4.812, 23.587], [10.899, 1.287, 19.79], [6.093, 5.36, 15.585], [3.686, 5.362, 16.414], [1.14, 3.137, 15.668], [7.376, 0.889, 17.89], [8.419, 9.49, 13.212], [3.896, 3.531, 19.048], [8.32, 10.297, 10.674], [10.696, 0.868, 17.817], [5.69, 5.641, 17.894], [9.976, 8.154, 15.061], [2.986, 3.892, 12.551], [3.782, 9.279, 15.078], [0.506, 1.305, 14.657], [9.067, 10.33, 15.579], [1.943, 5.384, 14.075], [4.663, 2.302, 15.216], [3.925, 2.193, 18.237], [6.17, 2.124, 15.188], [5.06, 6.02, 16.539], [10.452, 8.73, 17.372], [4.267, 2.676, 16.756], [1.874, 1.865, 12.704], [6.359, 0.314, 12.883], [4.926, 7.498, 16.254], [9.176, 10.029, 12.018], [3.858, 1.085, 14.84], [6.056, 10.014, 15.932]]}, "notes_on_the_results": {"known_limit": "Where our DFT code holds a lanthanide's 4f shell in the core, it uses pslibrary's PAW files with an added f projector. That projector was set by agreement with VASP, so a repeat in VASP isn't wholly independent. "}, "run_times": ["melt and quench of 2 cells with the learned potential PET-MAD, 64 runs (168 atoms): 2,090 to 5,038 s each on 4 vCPUs (AMD EPYC, Intel Xeon).", "r²SCAN relaxation in our DFT code, 128 runs (168 atoms): 156 to 801 s each on 16 vCPUs (AMD EPYC, Intel Xeon).", "HSE06 single point in our DFT code, 4 runs (168 atoms): 459 to 855 s each on 16 vCPUs (AMD EPYC, Intel Xeon)."]}